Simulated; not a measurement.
{"formula": "GdScZn4", "space_group": "P6/mmm", "property": "electric field gradients and quadrupole couplings", "method": {"name": "r²SCAN", "program": "dft", "known_error": "In our tests on 74 crystals, none a known magnet or with a U, 83 quadrupole couplings lay typically 10% from the measured ones, but small ones can be far off, and in four salts with nearly degenerate d orbitals Fe's Mössbauer splittings were mostly 1.6 to 3 times too large."}, "notes": ["The gradients are for atoms at rest. Vzz is the tensor's principal value of largest size. A coupling is the size of eQVzz/h, for the isotope's tabulated quadrupole moment Q (Stone, IAEA, INDC(NDS)-0833, 2021).", "Spin–orbit coupling is left out, which can move the gradients at and beside Gd. In our tests it moved some heavy elements' by next to nothing, and Bi's in Bi₂Se₃ by over half.", "The gradient at Gd is less sure than the known error says: in our tests on three metals, Gd's was 0.4 to 1.6 times the measured one.", "The gradients are those of the magnetic state, whose order, uneven filling of the orbitals or slight distortion can give a site a gradient or an asymmetry that the structure's symmetry forbids. Where it makes a site's atoms differ, the largest is given. An NQR line leaves out the hyperfine field of that order, which would split it.", "The remaining notes are on the crystal's structure and ground state.", "r²SCAN can choose the wrong magnetic order in a metal."], "caution": "Some of these results are doubtful; see the notes after them.", "structure": {"cell": {"a": 4.355, "c": 6.874}, "sites": [["Gd", "1a", 0, 0, 0], ["Sc", "1b", 0, 0, 0.5], ["Zn", "4h", "1/3", "2/3", 0.2882]], "relaxed_in": "r²SCAN", "starting_structure": "a guess, made by putting other elements into another crystal's structure, and relaxing or resizing it with learned potentials"}, "values": {"sites": {"Gd": {"Vzz_1e21_V_per_m2": -11.8, "asymmetry": 0.0, "isotope": "155Gd", "quadrupole_coupling_size_MHz": 362, "highest_NQR_line_MHz": 181}, "Sc": {"Vzz_1e21_V_per_m2": -1.25, "asymmetry": 0.0, "Vzz_axis": "along c", "isotope": "45Sc", "quadrupole_coupling_size_MHz": 6.67, "highest_NQR_line_MHz": 1.43}, "Zn": {"Vzz_1e21_V_per_m2": 6.27, "asymmetry": 0.0, "isotope": "67Zn", "quadrupole_coupling_size_MHz": 18.5, "highest_NQR_line_MHz": 5.55}}}, "ground_state": {"method": "r²SCAN", "program": "dft", "energy_above_hull_meV_per_atom": 0, "magnetic_order": "ferromagnetic"}, "notes_on_the_results": {"notes": ["At Gd and Zn, a coarser mesh of k-points may change the gradient by up to a quarter, or by 0.04 × 10²¹ V/m² where it is small."]}, "run_times": {"this_property": ["r²SCAN single point with electric field gradients, 2 runs (6 atoms, spin-polarised): 37 s (2,250 k-points) and 41 s (4,332 k-points) on 16 vCPUs (Intel Xeon)."]}}